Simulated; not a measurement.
{"formula": "Mo4O11", "space_group": "P1", "property": "magnetic ground state among collinear orders", "method": {"name": "r²SCAN+U (U = 2.7 eV on Mo)", "program": "dft", "known_error": "On oxides and halides with a U in our tests, it told rightly whether a magnet has a net moment or is an antiferromagnet in 158 of 184, missed measured ordered moments by 0.3 μB on average, and gave an order to 10 of 11 that really have none. Its competing phases and elements may have used any of our builds. Put on one zero, their energies agreed within 0.13 meV per atom in nine of ten, but about one magnetic run in fifty ended in another state."}, "notes": ["The moments are spins alone, and a site's is that within a sphere whose radius is about 0.4 of its atom's shortest bond. That holds only a third to three quarters of a 4d or 5d ion's spin.", "A label such as Mo1 counts that element's sites, in the structure's order.", "The gap in r²SCAN+U may be too narrow, but a U on Mo or W can also open a gap in a crystal that is really a metal.", "With a U, an order of the d orbitals can distort a crystal far more than it really does."], "caution": "Some of these results are doubtful; see the notes after them.", "values": {"magnetic_order": "antiferromagnetic", "kind_of_order_is_decided_in_this_method": true, "net_moment_μB_per_formula_unit": 0.0, "site_moments_μB": {"Mo1": [0.04, -0.04], "Mo7": [0.05, -0.05], "Mo4": [0.04, -0.04], "Mo6": [0.03, -0.03], "Mo5": [0.4, -0.4], "Mo3": [1.16, -1.16], "O11": [0.07, -0.07], "O14": [0.04, -0.04], "O1": [0.07, -0.07], "O5": [0.03, -0.03], "O19": [0.07, -0.07], "O4": [0.05, -0.05], "O18": [0.08, -0.08], "O8": [0.13, -0.13]}, "list_of_orders": [{"order": "the ground state's order (spins opposed in half of the Mo–Mo pairs at 3.76 Å, all at 5.54 Å and all at 6.82 Å)", "energy_meV_per_magnetic_atom": -240}, {"order": "spins opposed in half of the Mo–Mo pairs at 3.76 Å, half at 5.54 Å and half at 6.82 Å", "energy_meV_per_magnetic_atom": -217}, {"order": "spins opposed in half of the Mo–Mo pairs at 3.76 Å, half at 5.54 Å and none at 6.82 Å", "energy_meV_per_magnetic_atom": -210}, {"order": "spins opposed in half of the Mo–Mo pairs at 3.76 Å, all at 5.54 Å and none at 6.82 Å", "energy_meV_per_magnetic_atom": -200}, {"order": "spins opposed in all of the Mo–Mo pairs at 3.76 Å, none at 5.54 Å and none at 6.82 Å", "energy_meV_per_magnetic_atom": -153}, {"order": "parallel spins", "energy_meV_per_magnetic_atom": 0}]}, "structure": {"cell": {"a": 5.533, "b": 6.814, "c": 12.38, "alpha": 86.45, "beta": 89.72, "gamma": 89.97}, "sites": [["Mo", "1a", 0, 0, 0], ["Mo", "1a", 0.0015, 0.314, 0.239], ["Mo", "1a", 0.0042, 0.6648, 0.7669], ["Mo", "1a", 0.0079, 0.3344, 0.5328], ["Mo", "1a", 0.5015, 0.3453, 0.8849], ["Mo", "1a", 0.5056, 0.6614, 0.1246], ["Mo", "1a", 0.5082, 0.0005, 0.657], ["Mo", "1a", 0.5137, 0.6814, 0.4186], ["O", "1a", 0.0014, 0.8345, 0.8954], ["O", "1a", 0.0065, 0.1137, 0.1556], ["O", "1a", 0.0081, 0.2265, 0.3775], ["O", "1a", 0.009, 0.4999, 0.6365], ["O", "1a", 0.245, 0.1522, 0.9591], ["O", "1a", 0.249, 0.1804, 0.5743], ["O", "1a", 0.2538, 0.4628, 0.2081], ["O", "1a", 0.2574, 0.4891, 0.8332], ["O", "1a", 0.2631, 0.8107, 0.0831], ["O", "1a", 0.2643, 0.5296, 0.4487], ["O", "1a", 0.269, 0.8431, 0.7014], ["O", "1a", 0.5054, 0.769, 0.2799], ["O", "1a", 0.5059, 0.8801, 0.5032], ["O", "1a", 0.5086, 0.1673, 0.7634], ["O", "1a", 0.5118, 0.496, 0.0195], ["O", "1a", 0.7386, 0.4525, 0.2123], ["O", "1a", 0.7522, 0.152, 0.9613], ["O", "1a", 0.7528, 0.4917, 0.8297], ["O", "1a", 0.753, 0.8469, 0.6974], ["O", "1a", 0.7544, 0.1906, 0.5715], ["O", "1a", 0.7588, 0.8066, 0.0875], ["O", "1a", 0.7783, 0.5447, 0.4451]], "relaxed_in": "r²SCAN+U (U = 2.7 eV on Mo)", "starting_structure": "a calculated one from the Open Quantum Materials Database"}, "ground_state": {"method": "r²SCAN+U", "program": "dft", "energy_above_hull_meV_per_atom": 4}, "notes_on_the_results": {"notes": ["By their coarse meshes of k-points, the list's energies can be several meV off.", "The crystal's relaxation began in space group P2_1 with 30 atoms in the primitive cell, and didn't keep that symmetry.", "Spins are opposed in all of the Mo3–Mo3 pairs at 5.53 Å and in all at 6.81 Å. The spins form alternating (111) layers, 4.1 Å apart. The pairs that O bridges at over 140° are Mo–O–Mo at 3.76 Å (175°), half opposed.", "This is the lowest state found from 26 collinear starts. The list's distances and energies, per magnetic atom, are from rougher runs with fewer k-points, on one structure close to the final one. With the two compared states relaxed and with the full k-points, this state lies 79 meV per magnetic atom below parallel spins. The list leaves out further states, from −119 up. In the list, the state at 0 is a metal. The atoms that count as magnetic here are 1/8 of the Mo.", "The electrons with a U may settle in several states, and this is the lowest that a search found in this cell. The orbitals with a U have less symmetry than the starting structure, and the atoms were free to follow."]}}